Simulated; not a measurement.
{"formula": "AgInSnTe4", "space_group": "I-4", "property": "band gap under pressure", "method": {"name": "r²SCAN+rVV10, from cells of slightly less and more volume with the shape and atoms relaxed, at 0 K", "program": "dft", "known_error": "In our tests of r²SCAN on nine mostly stiff crystals without moments, the gap's dE/d ln V was on average 1.0 eV from the measured one and its dE/dP 7 meV per GPa, though a soft crystal's error per GPa can be many times that."}, "notes": ["The slopes leave out spin–orbit coupling, which can change them.", "The remaining notes are on the crystal's structure and ground state.", "r²SCAN+rVV10 puts Cu's and Ag's filled d levels too high, so such a compound's gap is typically 0.6 to 1.1 eV too narrow, and can close.", "With spin–orbit coupling a gap in r²SCAN+rVV10 is usually too narrow, so it needn't be nearer the real one than the gap without."], "caution": "Some of these results are doubtful; see the notes after them.", "structure": {"cell": {"a": 6.244, "c": 12.245}, "sites": [["Ag", "2a", 0, 0, 0], ["In", "2c", 0, 0.5, 0.25], ["Sn", "2b", 0, 0, 0.5], ["Te", "8g", 0.2207, 0.2768, 0.6371]], "relaxed_in": "r²SCAN+rVV10", "starting_structure": "a guess, made by putting other elements into another crystal's structure, and relaxing or resizing it with learned potentials"}, "values": {"gap_slope_with_pressure_meV_per_GPa": null, "gap_slope_with_log_volume_eV": null, "least_direct_gap_slope_with_log_volume_eV": -0.34, "hydrostatic_bulk_modulus_GPa": 29.4}, "ground_state": {"method": "r²SCAN+rVV10", "program": "dft", "energy_above_hull_meV_per_atom": 5, "band_gap_eV": 0.94, "band_gap_with_spin_orbit_eV": 0.69, "magnetic_order": "none"}, "notes_on_the_results": {"notes": ["With 2% less and more volume (steps of 0.02 in ln V), and the shape and atoms relaxed, the pressure changes by +0.62 and −0.55 GPa, which is a bulk modulus of 29.4 GPa. Each 1% of volume changes a by 0.35% and c by 0.30%.", "The r²SCAN+rVV10 gap changes by −53 meV when squeezed and by −7 meV when stretched. Those make no single slope, as the bottom of the conduction bands moves to another k-point when squeezed. The squeezed side alone gives a dE/d ln V of 2.66 eV and the stretched side −0.35, and neither counts as a result.", "The least direct gap changes by +6 meV when squeezed and by −7 meV when stretched, so its dE/d ln V is −0.34 eV and its dE/dP is 11.4 meV per GPa.", "A slope of under 1 eV in the volume is within the method's error, so even its sign is unsure."]}, "run_times": {"this_property": ["r²SCAN+rVV10 relaxation in a fixed cell, 7 runs (7 atoms, 144 k-points): from 8 s (2 steps) to 16 s (4 steps) on 16 vCPUs (AMD EPYC), summing to 72 s.", "r²SCAN+rVV10 single point with band energies, 3 runs (7 atoms, 5×5×5 k-mesh, bands at 37 k-points): 18 to 20 s each on 4 vCPUs (AMD EPYC), summing to 57 s.", "Together these used 23 vCPU-minutes."]}}